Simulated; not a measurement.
{"formula": "CaSi2O5", "space_group": "P-1", "property": "point defect", "of": {"defect": "O vacancy", "site": ["O", "2i", 0.0696, 0.199, 0.387]}, "method": {"name": "r²SCAN supercell at one k-point, searched from several starting structures in PBEsol, corrected for its size, and set against HSE06's band edges", "program": "VASP 6.6.1, with our DFT code for the band edges and the permittivity, and pydefect 0.10.1 for the correction", "known_error": "Seven anion vacancies' levels were 0.6 eV from measured ones on average; formation energies were 0.5 eV off for Schottky and Frenkel pairs, nearly all in halides, and a like calculation of neutral oxygen vacancies was 0.8 eV off."}, "notes": ["The remaining notes are on the crystal's structure and ground state.", "The measured crystal that matches it was made under high pressure, and may be only metastable at normal pressure.", "The gap in r²SCAN is typically 20 to 30% too narrow, by our tests."], "caution": "Some of these results are doubtful; see the notes after them.", "structure": {"cell": {"a": 6.52, "b": 7.243, "c": 7.55, "alpha": 69.52, "beta": 81.62, "gamma": 84.79}, "sites": [["Ca", "2i", 0.113, 0.5291, 0.2134], ["Ca", "2i", 0.318, 0.9587, 0.3202], ["Si", "1a", 0, 0, 0], ["Si", "1h", 0.5, 0.5, 0.5], ["Si", "2i", 0.1581, 0.1841, 0.5785], ["Si", "2i", 0.3, 0.7468, 0.778], ["Si", "2i", 0.3739, 0.3015, 0.93], ["O", "2i", 0.025, 0.8477, 0.2417], ["O", "2i", 0.0696, 0.199, 0.387], ["O", "2i", 0.1204, 0.8054, 0.9339], ["O", "2i", 0.2167, 0.496, 0.9002], ["O", "2i", 0.2496, 0.3998, 0.5386], ["O", "2i", 0.2537, 0.1002, 0.9853], ["O", "2i", 0.3263, 0.9985, 0.6338], ["O", "2i", 0.3846, 0.6893, 0.5809], ["O", "2i", 0.4499, 0.6573, 0.2554], ["O", "2i", 0.4779, 0.2761, 0.1231]], "relaxed_in": "r²SCAN", "starting_structure": "a measured one from the Crystallography Open Database"}, "values": {"host_band_gap_eV": 6.94, "stable_charges": [2, 0, -1, -2], "transition_levels": [{"charges": "+2/0", "above_valence_band_eV": 3.54, "below_conduction_band_eV": 3.39}, {"charges": "0/-1", "above_valence_band_eV": 6.36, "below_conduction_band_eV": 0.58}, {"charges": "-1/-2", "above_valence_band_eV": 6.64, "below_conduction_band_eV": 0.3}], "formation_energy_with_fermi_level_at_valence_band_top_eV": {"+2": -5.71, "+1": -1.66, "0": 1.38, "-1": 7.74, "-2": 14.38}, "formation_energy_with_fermi_level_in_mid_gap_eV": 1.23, "growth_for_these_energies": {"favours_the_defect": "most", "chemical_potentials_from_elements_at_0_K_eV": {"O": -4.53}, "in_equilibrium_with": ["the phases into which the crystal would decompose, in its place", "elemental Si", "solid SiO₂ from the Materials Project"]}, "opposite_growth": {"chemical_potentials_from_elements_at_0_K_eV": {"O": -1.1}, "in_equilibrium_with": ["the phases into which the crystal would decompose, in its place", "O₂ gas at 1000 K and 1 bar"], "adds_to_formation_energy_eV": 3.43}, "unpaired_electrons": {"+2": 0, "0": 0, "-1": 1, "-2": 0}, "capture_of_a_carrier": {"charge_before": -1, "captures": "hole", "zero_phonon_line_eV": 6.36, "relaxation_energy_eV": 1.71, "mean_phonon_energy_meV": 71, "huang_rhys_factor": 24.0, "classical_barrier_to_nonradiative_capture_eV": 3.14, "emission_peak_if_radiative_eV": 4.64, "emission_width_at_300_K_eV": 0.88}}, "ground_state": {"method": "r²SCAN", "program": "our DFT code", "energy_above_hull_meV_per_atom": 62, "magnetic_order": "none"}, "notes_on_the_results": {"notes": ["Charges from +2 to −2 were calculated, in a supercell of 128 atoms whose images lie 10.4 Å apart. There, at one mean-value k-point, away from Γ, VASP relaxed twelve defect structures with PBEsol, and then, with r²SCAN, the best at each charge that the defect held. A relaxation stops, often at its first step in the second functional, once it is predicted to gain under 4 meV more in the first or 8 meV in the second, and that gain is counted. One that runs out of steps may have up to 50 meV left. The size correction (after Kumagai and Oba) uses a static permittivity of 8.5 to 10.2 by axis. Of three sites it is on the one that is lowest at a charge of +2, by 0.18 and 0.55 eV in PBEsol. Its other charges were started only there, and on another site its levels may differ. Of the ten sites that O has, only three were calculated.", "Aligned by the mean electrostatic potential, HSE06's valence-band top lies 0.86 eV below r²SCAN's, and its conduction-band bottom 0.22 eV above r²SCAN's, whose gap is 5.85 eV with the supercell's settings. Unless it is said below, a deep level stays put while those edges move, so its depth changes by that edge's shift.", "The level (+2/0) takes more than one electron at once (negative U), and there the charge +1 lies 0.50 eV higher.", "At a charge of +2, its nearest Si (at first 1.60 Å away) moves about 0.9 Å outwards. At a charge of 0, its nearest Si (at first 1.60 Å away) moves about 0.15 Å inwards. At a charge of −1, with one unpaired electron and 32% of the atoms' spin on one Si, its nearest Si (at first 1.60 Å away) moves about 0.15 Å inwards. At a charge of −2, its nearest Si (at first 1.60 Å away) moves about 0.15 Å inwards.", "These energies put the crystal 62 meV per atom above its competing phases of other formulas, so it is taken as level with them, which narrows the chemical potentials' range or fixes them.", "At a charge of −1 the defect can capture a hole from the valence-band top, which frees 6.36 eV. The atoms then move, by 2.6 amu^½ Å in mass-weighted distance, and give 1.71 eV to phonons, so the emission peaks at 4.64 eV. Of that relaxation, 0.38 eV is the correction for the cell's size, mostly for the ions' polarisation beyond it. The motion and its forces are only those within the cell. By the forces that set off that motion, the phonons' mean energy is 71 meV, and so the Huang–Rhys factor is 24. That makes the band 0.82 eV wide at half its height in the cold, and 0.88 eV at 300 K. The two states' parabolas cross 3.1 eV up, which is the classical barrier to capture without light. Any error in HSE06's gap passes into these energies. Stiff modes rule the phonons' mean energy, so the Huang–Rhys factor is a lower bound. The hole is taken from its band's edge, though by this method it first traps itself in this crystal, by 0.84 eV, which would lower the zero-phonon line by as much. In our tests in GaN, this method's emission peaks were 0.15 to 0.9 eV too low.", "O₂ is taken as no richer than at 1000 K and 1 bar, and all else is at 0 K. With the Fermi level less than 2.85 eV above the valence-band top its energy is below zero, so it would form until it had pushed the Fermi level back. No growth is in equilibrium with so unstable a crystal. Its own atoms' chemical potentials are on average 0.06 eV higher than those that are used, and one element's may be many times that, which would shift the formation energies, but not the levels.", "By this method, the last electron at a charge of −1 and −2 is bound hardly more deeply, if at all, than one that traps itself in the perfect crystal, which gains 0.50 eV with its self-interaction avoided. So it may belong or pass to the host, and those charges may not be stable. HSE06 often makes so wide a gap too narrow, by a few tenths of an eV or, in the widest, by over 2 eV, so levels may lie further from one edge or both than is given, and one just inside the true gap may be missed. The edges' error also passes into the formation energies of charged states, and of those with a shallow or localised carrier.", "Another form of this crystal is 1 meV per atom lower, so this one may be unstable to a distortion that this supercell can't hold."]}, "run_times": {"this_property": ["Our DFT code, r²SCAN single point (32 atoms, 36 k-points): 7 s on 16 vCPUs (AMD EPYC).", "Our DFT code, HSE06 single point with band energies (32 atoms, 18 k-points, bands at 2 k-points): 1.8 min on 16 vCPUs (AMD EPYC).", "Our DFT code, r²SCAN single point with band energies (32 atoms, 60 k-points, bands at 4 k-points): 11 s on 16 vCPUs (AMD EPYC).", "Our DFT code, r²SCAN DFPT Γ-point phonons, permittivity and Born charges with their ground state (32 atoms, 36 k-points, further k-points of its own for the field's response): 86 s on 16 vCPUs (AMD EPYC).", "pydefect, finite-size charge corrections, 15 runs: 2 to 3 s each on 4 vCPUs (AMD EPYC), summing to 33 s.", "Its runs, timed or not, include those on the perfect crystal, and any on an element, but not those behind its hull of competing phases."]}}